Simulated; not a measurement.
{"formula": "K2NiBr6", "space_group": "Fm-3m", "property": "relaxed structure and formation energy", "method": {"name": "r²SCAN+U+rVV10 (U = 2.4 eV on Ni)", "program": "dft", "known_error": "On oxides and halides with a U in our tests, it missed measured formation enthalpies by 0.03 eV per atom and volumes by 2% on average. Its competing phases and elements may have used any of our builds. Put on one zero, their energies agreed within 0.13 meV per atom in nine of ten, but about one magnetic run in fifty ended in another state."}, "notes": ["A learned potential took the relaxation's first steps, and DFT finished it. No distortion of lower symmetry was looked for, except any that an order of spins or orbitals brings, so the crystal may be unstable against one.", "The hull is built from a list of measured and predicted phases of these elements, in the same method. Most of those were relaxed by a learned potential and then loosely by DFT, which in a few left the potential's cell as it was.", "The energies of the metals with a U, and of O₂, F₂ and Cl₂, each have a shift that is fitted to measured formation enthalpies.", "The states at the Fermi level are averaged over about 0.1 eV.", "The formation energy is relative to bcc K, Ni's fitted energy and solid Br₂.", "Our list of phases has no other structure of this formula, so none was compared.", "r²SCAN+U+rVV10 can choose the wrong magnetic order, or give one to a crystal that really has none."], "caution": "Some of these results are doubtful; see the notes after them.", "structure": {"cell": {"a": 10.007}, "sites": [["K", "8c", 0.25, 0.25, 0.25], ["Ni", "4a", 0, 0, 0], ["Br", "24e", 0.2429, 0, 0]], "relaxed_in": "r²SCAN+U+rVV10 (U = 2.4 eV on Ni)", "before_relaxation": {"source": "a calculated one from the Open Quantum Materials Database", "space_group": "I4/m", "cell": {"a": 7.218, "c": 10.408}, "sites": [["K", "4d", 0, 0.5, 0.25], ["Ni", "2a", 0, 0, 0], ["Br", "4e", 0, 0, 0.2325], ["Br", "8h", 0.2188, 0.2537, 0]]}}, "values": {"formation_energy_eV_per_atom": -1.013, "energy_above_hull_meV_per_atom": 110, "band_gap_eV": 0.0, "states_at_fermi_level_per_eV_per_atom": 0.5, "unenhanced_sommerfeld_coefficient_mJ_per_K2_per_mol_of_atoms": 1.18, "density_g_per_cm3": 4.08, "volume_Å3_per_atom": 27.84, "magnetic_order": "ferrimagnetic", "kind_of_order_is_decided_in_this_method": true, "net_moment_μB_per_formula_unit": 0.05, "dimensions_of_bonding": 3, "is_polar": false, "nearest_neighbours_Å": {"Ni–Br": 2.43, "K–Br": 3.54}, "neighbours": {"K": "12 Br at 3.54 Å [KBr₁₂ cuboctahedron]", "Ni": "6 Br at 2.43 Å [NiBr₆ octahedron]", "Br": "1 Ni at 2.43 Å and 4 K at 3.54 Å"}, "lowest_mixture_of_other_formulas": [{"formula": "KBr3", "space_group": "Pnma", "share_of_atoms": 0.444, "formation_energy_eV_per_atom": -1.036, "structure_is_by_analogy": true}, {"formula": "NiBr2", "space_group": "R-3m", "share_of_atoms": 0.333, "formation_energy_eV_per_atom": -0.666, "structure_is_from": "the Materials Project"}, {"formula": "KBr", "space_group": "Fm-3m", "share_of_atoms": 0.222, "formation_energy_eV_per_atom": -1.979, "structure_is_from": "the Materials Project"}], "energy_above_that_mixture_meV_per_atom": 110}, "notes_on_the_results": {"notes": ["The crystal's relaxation began in space group I4/m with 9 atoms in the primitive cell, and ended within 0.03 Å of the higher symmetry of space group Fm-3m.", "The relaxed crystal is itself among the listed phases, one built by analogy with a form of K₂PdBr₆.", "Occupations of the d shells' natural orbitals, out of 1 for each spin, with U = 2.4 eV on Ni: Ni, majority 1.00 × 3, 0.88 × 2 and minority 1.00 × 3, 0.36 × 2.", "The electrons with a U may settle in several states, and this is the lowest that a search found in this cell.", "The crystal comes out as a metal with its U, which suits insulators: a U favours moments, and an order of charges or orbitals that would open a gap can be missed."]}, "run_times": {"relaxation_and_ground_state": ["The learned potential PET-OMat, first guess at the structure, which DFT may not use (9 atoms): 9 s on 4 vCPUs (Intel Xeon).", "r²SCAN+U+rVV10 single point, 18 runs (9 atoms): from 9 s (3×3×3 k-mesh, spin-polarised, light settings) to 52 s (4×4×4 k-mesh, spin-polarised) on 4 vCPUs (Intel Xeon), summing to 7.2 min.", "r²SCAN+U+rVV10 single point, 5 runs: from 11 s (9 atoms, 8×8×8 k-mesh) to 19 s (36 atoms, 16 k-points, spin-polarised, light settings) on 16 vCPUs, summing to 71 s.", "r²SCAN+U+rVV10 search for the lowest filling of the orbitals, 3 runs (9 atoms, 2×2×2 k-mesh, spin-polarised, light settings): 24 s to 2.3 min each on 4 vCPUs (Intel Xeon), summing to 3.3 min.", "r²SCAN+U+rVV10 relaxation, 7 runs: from 10 s (9 atoms, 144 k-points, 7 steps) to 4.1 min (36 atoms, 48 k-points, spin-polarised, 9 steps) on 16 vCPUs, summing to 9.4 min.", "r²SCAN+U+rVV10 relaxation, 2 runs (36 atoms, spin-polarised): 28 min (112 k-points, 3 steps) and 72 min (48 k-points, 17 steps) on 32 vCPUs (Intel Xeon).", "r²SCAN+U+rVV10 single point (36 atoms, 112 k-points, spin-polarised): 15 min on 32 vCPUs (Intel Xeon).", "r²SCAN+U+rVV10 single point with band energies, 2 runs (9 atoms, 8×8×8 k-mesh, spin-polarised): 17 s (bands at 11 k-points) and 23 s (bands at 126 k-points) on 16 vCPUs (Intel Xeon).", "Together these used 65 vCPU-hours."]}}